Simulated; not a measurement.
{"material": "amorphous Ge₁₈Sb₁₇Se₆₅", "nominal_atomic_percent": {"Ge": 18.0, "Sb": 17.0, "Se": 65.0}, "how_its_cells_were_made": "A learned potential (a NEP) cooled 6 melts of about 100 atoms (starting temperature 1200 K) at 0.7 K/ps, under 0.3 GPa, and another, PET-MAD, annealed them. VASP, in r²SCAN+rVV10 without spin, then relaxed each glass's atoms and volume at 0 K. The melts were cooled under a load, which was chosen to bring six trial glasses near their measured densities. So fast a quench leaves more disorder than a real glass has, and the composition may really crystallise or unmix.", "cell": "Number 4 of 6. One cell's values scatter about the glass's.", "atoms_in_the_cell": {"Ge": 18, "Sb": 18, "Se": 66}, "structure": {"method": "A learned potential's quench, last relaxed in r²SCAN+rVV10 by our DFT code.", "cubic_cell_side_angstrom": 14.627, "positions_angstrom": {"Ge": [[7.79, 6.18, 3.72], [7.44, 8.11, 7.02], [9.82, 11.11, 11.35], [9.76, 1.77, 12.62], [12.5, 7.11, 10.14], [14.12, 5.02, 5.91], [3.49, 3.89, 13.25], [9.53, 6.28, 9.49], [5.95, 1.93, 6.31], [11.56, 6.12, 3.34], [11.54, 0.15, 3.55], [7.08, 12.79, 1.32], [5.35, 11.05, 7.45], [8.53, 0.79, 3.78], [0.9, 9.13, 11.03], [9.56, 10.37, 14.39], [13.89, 0.43, 0.75], [12.42, 0.01, 7.08]], "Sb": [[2.84, 10.63, 3.74], [4.18, 13.75, 13.91], [1.25, 5.7, 8.86], [0.04, 12.24, 7.96], [2.15, 2.17, 6.22], [14.24, 8.24, 3.18], [11.34, 3.16, 8.97], [12.42, 8.1, 14.42], [14.44, 12.56, 4.25], [4.97, 2.05, 9.44], [7.06, 3.69, 12.29], [4.22, 7.14, 12.75], [3.88, 11.41, 10.87], [9.04, 11.77, 8.07], [0.66, 3.39, 0.82], [5.51, 7.12, 1.51], [12.11, 13.92, 11.97], [1.41, 10.63, 14.58]], "Se": [[13.33, 9.35, 10.17], [2.38, 8.95, 1.8], [5.5, 11.16, 2.2], [2.56, 1.53, 8.72], [8.0, 5.99, 6.06], [6.64, 6.7, 13.77], [1.13, 1.14, 2.04], [14.48, 13.94, 13.42], [12.86, 2.54, 0.44], [12.3, 12.28, 6.68], [10.01, 8.25, 0.72], [1.27, 4.9, 4.32], [7.84, 1.33, 11.37], [12.53, 13.42, 1.85], [9.56, 5.25, 2.46], [3.93, 13.97, 11.33], [10.26, 1.82, 2.51], [11.4, 6.66, 8.06], [5.45, 3.87, 7.62], [11.53, 11.02, 13.08], [11.86, 2.03, 11.41], [1.27, 11.48, 11.25], [3.3, 11.8, 8.35], [8.89, 4.0, 9.36], [4.01, 11.13, 14.0], [9.82, 13.6, 4.69], [10.41, 1.12, 7.64], [7.43, 8.32, 2.86], [14.37, 3.44, 7.61], [12.97, 6.02, 1.35], [3.09, 5.74, 0.09], [12.13, 4.36, 4.81], [6.36, 0.35, 8.04], [8.04, 10.16, 12.61], [6.79, 10.97, 4.22], [13.33, 0.87, 4.99], [3.89, 5.06, 11.21], [9.16, 3.68, 13.84], [8.93, 9.71, 6.21], [10.61, 6.84, 11.57], [0.46, 10.0, 5.02], [5.15, 8.76, 6.77], [9.5, 13.29, 10.57], [1.84, 12.63, 2.48], [6.76, 13.52, 13.75], [10.54, 14.59, 13.93], [1.1, 8.31, 13.26], [14.14, 5.62, 10.89], [5.99, 4.93, 2.82], [14.5, 7.07, 7.09], [7.47, 7.45, 9.32], [6.78, 11.29, 9.31], [1.52, 2.62, 13.09], [13.98, 14.62, 8.87], [7.94, 2.59, 5.18], [9.2, 11.79, 1.65], [3.0, 4.65, 5.99], [4.26, 1.22, 4.89], [2.46, 8.15, 9.6], [5.94, 12.59, 5.7], [10.29, 9.93, 9.39], [1.55, 13.23, 6.06], [5.31, 2.55, 13.9], [11.88, 8.18, 4.4], [13.36, 9.97, 1.42], [6.59, 0.07, 2.7]]}}, "density": {"method": "The volume that VASP's r²SCAN+rVV10 gave after the learned potential's quench.", "known_error": "It was about 4% under the measured density in 32 chalcogenide glasses and films.", "g_per_cm3": 4.62}, "thermal_conductivity": {"method": "Calculated by the harmonic theory of Allen and Feldman, in r²SCAN+rVV10 without spin, by our plane-wave PAW DFT code. That relaxed the cell's atoms again at its volume, to 0.003 eV/Å, and found its force constants by perturbation theory, at 300 eV and Γ. They were interpolated to 4×4×4 wavevectors, with the long-ranged forces of the Born charges. A mode's diffusivity sums its couplings to the others by the heat flux, and we gave that sum's delta function a Gaussian's standard deviation of 0.38 meV, which is four spacings of the lower half of the modes. The modes have Bose–Einstein statistics, and the structure is frozen at every temperature. Anharmonicity, the long free paths of sound waves, any electrons' heat and a film's interfaces are left out.", "known_error": "It usually reads low, and it failed its check on changes. For about 35 chalcogenide glasses and films at room temperature, it gave a median of about 0.75 of the measured value, and 0.6 to 1.15 for eight in ten. Most bulk selenides read about 0.7, as did Ge₂Sb₂Te₅, the best-measured film, while one laboratory's films and two Te-rich glasses mostly read high. It followed the changes among bulk Ge–Ga–Se glasses, but among like tellurides it did worse than assuming none. Other temperatures are unchecked, and many such glasses soften or crystallise below 600 K.", "at_300_k_w_per_m_k": 0.145, "along_x_y_and_z_at_300_k_w_per_m_k": [0.156, 0.126, 0.154], "by_temperature_w_per_m_k": {"100 K": 0.13, "150 K": 0.139, "200 K": 0.142, "250 K": 0.144, "300 K": 0.145, "400 K": 0.146, "500 K": 0.147, "600 K": 0.147}}, "dielectric_response": {"method": "Perturbation theory in r²SCAN+rVV10 by our DFT code, on one shifted k-point, with the ions' part from the harmonic modes at Γ. One soft mode can dominate that part in a cell.", "known_error": "These weren't checked against measurements, and defect levels in a quenched cell's gap can inflate them. In 99 chalcogenide cells the electronic constant was a median 6% above that of a method in VASP, and the static one 9%.", "electronic_dielectric_constant": 7.66, "static_dielectric_constant": 15.9, "mean_born_charges_e": {"Ge": 2.48, "Sb": 3.0, "Se": -1.49}}, "run_times": ["r²SCAN+rVV10 relaxation, perturbation theory with a field and Allen–Feldman sums in our DFT code (102 atoms): 1,164 s on 16 vCPUs (AMD EPYC)."]}